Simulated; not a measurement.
{"formula": "Si2CN4", "space_group": "Aea2", "property": "a dopant's or impurity's charge states, levels and formation energy", "of": {"defect": "Ag on C's site"}, "series": ["Guests on C's site in Si2CN4 (Aea2)", "Ag on C's site in different crystals"], "results": {"r²SCAN": {"method": {"name": "r²SCAN supercell at one k-point, searched from several starting structures in PBEsol, corrected for its size, and set against HSE06's band edges, with the energies of the states that are stable or nearly so from a larger supercell of 168 atoms", "program": "VASP 6.6.1 for the supercells and the alignment of the band edges, and our DFT code for the host's permittivities, gap in HSE06 and competing phases, with our own scripts for the search, the relaxations and the size correction", "known_error": "As it's run here, against 33 measured levels of 4d and 5d metals on a site (21 in Si or Ge), this method was 0.18 eV off on average, or 14% of the gap (35% at worst), and mostly too high, where guessing mid-gap is 26% off. Any that it didn't find in the gap (5) count as at its edge. That passed our mark. The tests of the method as it's run here weren't blind: the calculation, and our rules for which values count, were refined after results on those cases had been seen, though nothing was fitted to them. Localised holes have come out as much as 0.8 eV too deep, which for Zn in Ga₂O₃ was 108% of the measured depth. Formation energies were checked only for 8 interstitial 3d metals in Si, and were 0.43 eV (16%) from measured ones on average, and mostly too low.", "formation_energies": "They are VASP's, all raised by 0.01 eV, which is our DFT code's difference from it on single points at a charge of −3, each with its own elements. That is because VASP's PAW files here are lighter."}, "values": {"host_band_gap_in_HSE06_eV": 5.77, "stable_charges": [1, 0, -1, -2, -3], "further_charges_may_be_stable": true, "transition_levels": [{"charges": "+1/0", "above_valence_band_eV": 1.24, "below_conduction_band_eV": 4.53}, {"charges": "0/-1", "above_valence_band_eV": 2.13, "below_conduction_band_eV": 3.64}, {"charges": "-1/-2", "above_valence_band_eV": null, "below_conduction_band_eV": null}, {"charges": "-2/-3", "rests_on": "the carrier's orbital in the distorted cell without it, which avoids self-interaction", "above_valence_band_eV": 3.95, "below_conduction_band_eV": 1.83, "kind": "hole localised at the defect"}], "formation_energy_with_fermi_level_at_valence_band_top_eV": {"+1": 5.85, "0": 7.09, "-1": 9.23, "-2": 12.02, "-3": 15.96}, "formation_energy_with_fermi_level_in_mid_gap_eV": 6.25, "growth_for_these_energies": {"chemical_potentials_from_elements_at_0_K_eV": {"Ag": 0.0, "C": 0.0}, "in_equilibrium_with": ["the phases into which the crystal would decompose, in its place", "elemental Ag", "elemental C"]}, "unpaired_electrons": {"+1": 2, "0": null, "-1": 2, "-2": 1, "-3": 0}, "capture_of_a_carrier": {"charge_before": 0, "captures": "electron", "zero_phonon_line_eV": 3.64, "relaxation_energy_eV": 1.45, "mean_phonon_energy_meV": null, "huang_rhys_factor": null, "classical_barrier_to_nonradiative_capture_eV": null, "emission_peak_if_radiative_eV": 2.19, "emission_width_at_300_K_eV": null}}, "bader_charges": {"method": "Bader's partition of r²SCAN's density in our DFT code, on VASP's structures and spins, in units of e. They are usually much smaller than formal charges.", "by_the_cell's_charge": {"+2": {"guest": 0.68, "atom_that_it_replaces": 1.94, "nearest_neighbours": [{"element": "N", "count": 3, "mean_charge": -1.25, "in_the_perfect_crystal": -1.81}]}, "+1": {"guest": 0.75, "atom_that_it_replaces": 1.94, "nearest_neighbours": [{"element": "N", "count": 2, "mean_charge": -1.1, "in_the_perfect_crystal": -1.81}]}, "0": {"guest": 0.75, "atom_that_it_replaces": 1.94, "nearest_neighbours": [{"element": "N", "count": 3, "mean_charge": -1.39, "in_the_perfect_crystal": -1.81}]}, "−1": {"guest": 0.63, "atom_that_it_replaces": 1.94, "nearest_neighbours": [{"element": "N", "count": 2, "mean_charge": -1.57, "in_the_perfect_crystal": -1.81}]}, "−3": {"guest": 0.38, "atom_that_it_replaces": 1.94, "nearest_neighbours": [{"element": "N", "count": 2, "mean_charge": -2.1, "in_the_perfect_crystal": -1.81}]}}}, "second_code": {"method": "Our DFT code repeated the stable states in r²SCAN as single points on VASP's structures and spins, with its own PAW files and its own energies of the elements. It then searched each for a lower electronic state, with the spin free and the atoms held. The structures, the band edges, any change in a larger supercell and any hydrogen-like estimate are taken from the first calculation, so those aren't checked. For a localised carrier only the closed shell at its structure was repeated, since its energy is taken from that.", "levels_above_valence_band": {"(+1/0)": {"VASP_eV": 1.24, "dft_eV": 1.24, "difference_as_percent_of_the_gap": 0.0}, "(0/−1)": {"VASP_eV": 2.13, "dft_eV": 2.12, "difference_as_percent_of_the_gap": -0.2}, "(−2/−3)": {"VASP_eV": 3.95, "dft_eV": 3.91, "difference_as_percent_of_the_gap": -0.6}}, "formation_energy_from_the_elements_in_mid_gap": {"VASP_eV": 6.23, "dft_eV": 6.25, "difference_as_percent": 0.2}, "search_by_charge": {"+2": "It found no state more than 0.05 eV lower.", "+1": "It found no state more than 0.05 eV lower.", "0": "It found no state more than 0.05 eV lower.", "−1": "It found no state more than 0.05 eV lower.", "−3": "It found no state more than 0.05 eV lower."}}}, "HSE06": {"method": {"name": "HSE06 supercell at one k-point, with the atoms relaxed from where r²SCAN left them after a search in PBEsol, and also from where the other hybrid did, and from its own state with a further hole, and corrected for its size, with r²SCAN's changes of energy in a larger supercell of 168 atoms", "program": "Our DFT code, after the semilocal runs in VASP 6.6.1, with our own scripts for the search, the relaxations and the size correction", "known_error": "As it's run here, against 33 measured levels of 4d and 5d metals on a site (21 in Si or Ge), this method was 0.12 eV off on average, or 10% of the gap (32% at worst), and mostly too high, where guessing mid-gap is 26% off. Any that it didn't find in the gap (6) count as at its edge. That passed our mark. The tests of the method as it's run here weren't blind: the calculation, and our rules for which values count, were refined after results on those cases had been seen, though nothing was fitted to them. It usually binds a localised hole less deeply than the study in r²SCAN does."}, "values": {"host_band_gap_eV": 5.78, "stable_charges": [1, 0, -1, -2, -3], "further_charges_may_be_stable": true, "transition_levels": [{"charges": "+1/0", "above_valence_band_eV": 1.44, "below_conduction_band_eV": 4.34}, {"charges": "0/-1", "above_valence_band_eV": 2.09, "below_conduction_band_eV": 3.7}, {"charges": "-1/-2", "above_valence_band_eV": 2.8, "below_conduction_band_eV": 2.98}, {"charges": "-2/-3", "above_valence_band_eV": 3.53, "below_conduction_band_eV": 2.25}], "capture_of_a_carrier": {"charge_before": -1, "captures": "electron", "zero_phonon_line_eV": 2.98, "relaxation_energy_eV": 1.07, "mean_phonon_energy_meV": null, "huang_rhys_factor": null, "classical_barrier_to_nonradiative_capture_eV": null, "emission_peak_if_radiative_eV": 1.91, "emission_width_at_300_K_eV": null}}}, "DD-RSH-CAM": {"method": {"name": "DD-RSH-CAM supercell at one k-point, with the atoms relaxed from where r²SCAN left them after a search in PBEsol, and also from where the other hybrid did, and from its own state with a further hole, and corrected for its size, with r²SCAN's changes of energy in a larger supercell of 168 atoms", "program": "Our DFT code, after the semilocal runs in VASP 6.6.1, with our own scripts for the search, the relaxations and the size correction", "known_error": "As it's run here, against 31 measured levels of 4d and 5d metals on a site (21 in Si or Ge), this method was 0.17 eV off on average, or 13% of the gap (32% at worst), and mostly too high, where guessing mid-gap is 25% off. Any that it didn't find in the gap (6) count as at its edge. That passed our mark. It gave no value for 2 more. The tests of the method as it's run here weren't blind: the calculation, and our rules for which values count, were refined after results on those cases had been seen, though nothing was fitted to them. Localised holes have come out over 1 eV too deep, which for Li in MgO is over 150% of the measured depth."}, "values": {"host_band_gap_eV": 7.46, "stable_charges": [1, 0, -1, -2, -3], "further_charges_may_be_stable": true, "transition_levels": [{"charges": "+1/0", "above_valence_band_eV": 2.6, "below_conduction_band_eV": 4.85}, {"charges": "0/-1", "above_valence_band_eV": 3.2, "below_conduction_band_eV": 4.26}, {"charges": "-1/-2", "above_valence_band_eV": 3.9, "below_conduction_band_eV": 3.56}, {"charges": "-2/-3", "above_valence_band_eV": 4.66, "below_conduction_band_eV": 2.8}], "capture_of_a_carrier": {"charge_before": -2, "captures": "hole", "zero_phonon_line_eV": 3.9, "relaxation_energy_eV": 0.99, "mean_phonon_energy_meV": 89, "huang_rhys_factor": null, "classical_barrier_to_nonradiative_capture_eV": 2.13, "emission_peak_if_radiative_eV": 2.91, "emission_width_at_300_K_eV": 0.72}}}}, "agreement": "The functionals r²SCAN, HSE06 and DD-RSH-CAM agree that this defect can turn positive (a donor level) or negative (an acceptor level), and that it is stable at a charge of +1, 0, −1, −2 and −3. A level counts here however deep it is, and needn't dope the crystal. Further charges may be stable in each. Of the levels that can be compared, (+1/0) differs most: r²SCAN, HSE06 and DD-RSH-CAM put it 21%, 25% and 35% of the way up their gaps, and differ by 14% of the gap. Levels that aren't settled in r²SCAN are left out of this comparison, and may differ more. These results aren't independent: the hybrids start from r²SCAN's structures and spins, from each other's, or from their own with a further hole, and try no other charge, and r²SCAN takes HSE06's band edges. At a charge of 0 their spins differ, with a net moment of 1 μB in r²SCAN, 1 μB in HSE06 and 3 μB in DD-RSH-CAM.", "formation_energy_from_the_elements_in_mid_gap": {"about": "The guest comes from its element at 0 K, and any atom that it replaces returns to its own, so no compound limits their chemical potentials. The Fermi level is in the middle of HSE06's gap, and each method has its own lowest charge there. The elements have r²SCAN's structures and magnetic orders in each method, but for weak moments and moves worth under 0.05 eV, and any change that r²SCAN found in a larger supercell is added in each, unless the notes on HSE06 say otherwise. Unless it's noted otherwise, the r²SCAN and rev-vdW-DF2 values are VASP's, shifted by our DFT code's difference from it on single points in r²SCAN. The HSE06 value comes from the same code and supercells as its levels, with no dispersion forces. The rev-vdW-DF2 value comes from single points in VASP on r²SCAN's structures and spins, at each charge within 0.5 eV of the lowest in r²SCAN. HSE06's and rev-vdW-DF2's formation energies haven't been checked against measurements.", "r²SCAN": {"program": "VASP, shifted towards our DFT code", "charge": -2, "energy_eV": 6.25}, "HSE06": {"program": "our DFT code", "charge": -2, "energy_eV": 6.61, "by_charge_with_fermi_level_at_valence_band_top_eV": {"+1": 6.07, "0": 7.51, "−1": 9.59, "−2": 12.39, "−3": 15.92}}, "rev-vdW-DF2": {"no_value": "In r²SCAN the state in mid-gap has a localised carrier that this functional isn't expected to hold, so it wasn't run."}, "agreement": {"on_the_sign": "they agree", "spread_eV": 0.36, "spread_as_percent_of_the_mean_size": 6}}, "explaining_quantities": {"about": "These are for the first supercell, and the charges that came out stable, except those whose energy is only an estimate. Each functional relaxes from the last one's structure, and stops once it's predicted to gain under 8 meV more (16 in r²SCAN, after its first step), so distances may be a few hundredths of an Å off its own minimum, or still the last one's. One k-point can split bonds that should be equal, by as much as 6% for a soft centre in a narrow gap, and so a splitting of that size doesn't show a real distortion. A guest's move off its site may be false too. Orbitals are Kohn–Sham ones at the supercell's one k-point, which misses the band edges, and count from that functional's own valence-band top with no correction for the cell's charge, so they aren't transition levels. The nearest atoms needn't all be bonded.", "host_band_edges_on_r²SCAN's_structure_with_the_mean_potentials_aligned": {"r²SCAN": {"valence_band_top_eV": 0.0, "conduction_band_bottom_eV": 4.94}, "HSE06": {"valence_band_top_eV": -0.61, "conduction_band_bottom_eV": 5.17}}, "host_static_permittivity_in_r²SCAN_principal_values": [5.0, 5.1, 8.9], "r²SCAN": {"moments_and_shares": "within VASP's atomic spheres", "nearest_atoms_of_the_replaced_atom_Å": {"N": [1.21, 1.21]}, "by_charge": {"+2": {"is_settled": false, "nearest_atoms_Å": {"N": [2.09, 2.13, 2.33], "C": [2.58]}, "guest_off_its_site_Å": 1.6, "largest_move_of_a_host_atom_Å": 1.17, "the_cell's_moment_μB": 1, "moment_on_the_guest_μB": 0.1, "highest_filled_orbital": {"eV": 0.51, "percent_on_the_guest": 35}, "lowest_empty_orbital": {"eV": 1.37, "percent_on_the_guest": 17}}, "+1": {"nearest_atoms_Å": {"N": [1.98, 2.1, 2.46]}, "guest_off_its_site_Å": 1.34, "largest_move_of_a_host_atom_Å": 1.25, "the_cell's_moment_μB": 2, "moment_on_the_guest_μB": 0.2, "highest_filled_orbital": {"eV": 0.44, "percent_on_the_guest": 29}, "lowest_empty_orbital": {"eV": 1.56, "percent_on_the_guest": 20}}, "0": {"is_settled": false, "nearest_atoms_Å": {"N": [1.95, 2.02, 2.33]}, "guest_off_its_site_Å": 1.18, "largest_move_of_a_host_atom_Å": 0.66, "the_cell's_moment_μB": 1, "moment_on_the_guest_μB": 0.22, "highest_filled_orbital": {"eV": 0.86, "percent_on_the_guest": 38}, "lowest_empty_orbital": {"eV": 2.11, "percent_on_the_guest": 40}}, "-1": {"nearest_atoms_Å": {"N": [1.88, 1.92]}, "guest_off_its_site_Å": 0.73, "largest_move_of_a_host_atom_Å": 1.53, "the_cell's_moment_μB": 2, "moment_on_the_guest_μB": 0.25, "highest_filled_orbital": {"eV": 0.84, "percent_on_the_guest": 7}, "lowest_empty_orbital": {"eV": 1.9, "percent_on_the_guest": 28}}, "-2": {"nearest_atoms_Å": {"N": [1.98, 2.01]}, "guest_off_its_site_Å": 0.8, "largest_move_of_a_host_atom_Å": 1.4, "percent_of_the_trapped_carrier_on_the_guest": 23}, "-3": {"nearest_atoms_Å": {"N": [2.07, 2.07]}, "guest_off_its_site_Å": 0.79, "largest_move_of_a_host_atom_Å": 1.34, "the_cell's_moment_μB": 0, "highest_filled_orbital": {"eV": 1.58, "percent_on_the_guest": 36}, "lowest_empty_orbital": {"eV": 4.92, "percent_on_the_guest": 1}}}}, "HSE06": {"moments_and_shares": "Hirshfeld's and Voronoi's, in our DFT code", "nearest_atoms_of_the_replaced_atom_Å": {"N": [1.2, 1.2]}, "by_charge": {"+2": {"is_settled": false, "nearest_atoms_Å": {"N": [2.15, 2.24, 2.34], "C": [2.57]}, "guest_off_its_site_Å": 1.61, "largest_move_of_a_host_atom_Å": 1.23, "the_cell's_moment_μB": 1, "moment_on_the_guest_μB": 0.04, "highest_filled_orbital": {"eV": 0.59, "percent_on_the_guest": 22}, "lowest_empty_orbital": {"eV": 2.53, "percent_on_the_guest": 4}}, "+1": {"nearest_atoms_Å": {"N": [2.03, 2.13, 2.52]}, "guest_off_its_site_Å": 1.37, "largest_move_of_a_host_atom_Å": 1.31, "the_cell's_moment_μB": 2, "moment_on_the_guest_μB": 0.18, "highest_filled_orbital": {"eV": 0.44, "percent_on_the_guest": 16}, "lowest_empty_orbital": {"eV": 2.5, "percent_on_the_guest": 9}}, "0": {"nearest_atoms_Å": {"N": [1.99, 2.06, 2.32], "C": [2.48]}, "guest_off_its_site_Å": 1.21, "largest_move_of_a_host_atom_Å": 0.64, "the_cell's_moment_μB": 1, "moment_on_the_guest_μB": 0.27, "highest_filled_orbital": {"eV": 0.91, "percent_on_the_guest": 27}, "lowest_empty_orbital": {"eV": 3.1, "percent_on_the_guest": 28}}, "-1": {"nearest_atoms_Å": {"N": [1.87, 1.91]}, "guest_off_its_site_Å": 0.73, "largest_move_of_a_host_atom_Å": 1.52, "the_cell's_moment_μB": 2, "moment_on_the_guest_μB": 0.28, "highest_filled_orbital": {"eV": 1.16, "percent_on_the_guest": 6}, "lowest_empty_orbital": {"eV": 2.74, "percent_on_the_guest": 18}}, "-2": {"nearest_atoms_Å": {"N": [2.0, 2.0]}, "guest_off_its_site_Å": 0.79, "largest_move_of_a_host_atom_Å": 1.39, "the_cell's_moment_μB": 1, "moment_on_the_guest_μB": 0.1, "highest_filled_orbital": {"eV": 1.27, "percent_on_the_guest": 17}, "lowest_empty_orbital": {"eV": 3.2, "percent_on_the_guest": 10}}, "-3": {"nearest_atoms_Å": {"N": [2.05, 2.05]}, "guest_off_its_site_Å": 0.79, "largest_move_of_a_host_atom_Å": 1.33, "the_cell's_moment_μB": 0, "highest_filled_orbital": {"eV": 1.5, "percent_on_the_guest": 26}, "lowest_empty_orbital": {"eV": 5.81, "percent_on_the_guest": 1}}}}, "DD-RSH-CAM": {"moments_and_shares": "Hirshfeld's and Voronoi's, in our DFT code", "nearest_atoms_of_the_replaced_atom_Å": {"N": [1.19, 1.19]}, "by_charge": {"+3": {"is_settled": false, "nearest_atoms_Å": {"N": [2.23, 2.26, 2.39], "C": [2.54]}, "guest_off_its_site_Å": 1.48, "largest_move_of_a_host_atom_Å": 1.36, "the_cell's_moment_μB": 2, "moment_on_the_guest_μB": 0.08, "highest_filled_orbital": {"eV": -0.08, "percent_on_the_guest": 0}, "lowest_empty_orbital": {"eV": 3.75, "percent_on_the_guest": 10}}, "+2": {"is_settled": false, "nearest_atoms_Å": {"N": [2.15, 2.31, 2.4], "C": [2.57]}, "guest_off_its_site_Å": 1.59, "largest_move_of_a_host_atom_Å": 1.31, "the_cell's_moment_μB": 1, "moment_on_the_guest_μB": 0.02, "highest_filled_orbital": {"eV": 0.5, "percent_on_the_guest": 17}, "lowest_empty_orbital": {"eV": 4.6, "percent_on_the_guest": 2}}, "+1": {"nearest_atoms_Å": {"N": [2.18, 2.18, 2.62]}, "guest_off_its_site_Å": 1.62, "largest_move_of_a_host_atom_Å": 1.37, "the_cell's_moment_μB": 2, "moment_on_the_guest_μB": 0.07, "highest_filled_orbital": {"eV": 0.45, "percent_on_the_guest": 13}, "lowest_empty_orbital": {"eV": 4.71, "percent_on_the_guest": 6}}, "0": {"nearest_atoms_Å": {"N": [2.04, 2.16, 2.38], "C": [2.46]}, "guest_off_its_site_Å": 1.24, "largest_move_of_a_host_atom_Å": 0.57, "the_cell's_moment_μB": 3, "moment_on_the_guest_μB": 0.25, "highest_filled_orbital": {"eV": 1.06, "percent_on_the_guest": 19}, "lowest_empty_orbital": {"eV": 5.03, "percent_on_the_guest": 21}}, "-1": {"nearest_atoms_Å": {"N": [1.93, 1.96]}, "guest_off_its_site_Å": 0.7, "largest_move_of_a_host_atom_Å": 1.44, "the_cell's_moment_μB": 2, "moment_on_the_guest_μB": 0.15, "highest_filled_orbital": {"eV": 1.17, "percent_on_the_guest": 20}, "lowest_empty_orbital": {"eV": 5.01, "percent_on_the_guest": 10}}, "-2": {"nearest_atoms_Å": {"N": [2.02, 2.02]}, "guest_off_its_site_Å": 0.81, "largest_move_of_a_host_atom_Å": 1.4, "the_cell's_moment_μB": 1, "moment_on_the_guest_μB": 0.06, "highest_filled_orbital": {"eV": 1.39, "percent_on_the_guest": 17}, "lowest_empty_orbital": {"eV": 5.38, "percent_on_the_guest": 8}}, "-3": {"nearest_atoms_Å": {"N": [2.06, 2.06]}, "guest_off_its_site_Å": 0.82, "largest_move_of_a_host_atom_Å": 1.32, "the_cell's_moment_μB": 0, "highest_filled_orbital": {"eV": 1.61, "percent_on_the_guest": 23}, "lowest_empty_orbital": {"eV": 7.47, "percent_on_the_guest": 1}}}}}, "structure": {"host": {"relaxed_in": "r²SCAN", "relaxed_by": "our DFT code", "cell": {"a": 5.467, "b": 13.926, "c": 4.85}, "sites": [["Si", "8b", 0.097, 0.2023, 0], ["C", "4a", 0, 0, 0.0491], ["N", "8b", 0.0282, 0.0856, 0.0553], ["N", "8b", 0.1257, 0.228, 0.6543]], "starting_structure": "a calculated one from the Materials Project"}, "defect_in_r²SCAN": {"supercell_vectors_Å": [[10.935, 0.0, 0.0], [5.467, -6.963, -7.274], [5.467, 6.963, -7.274]], "the_16_nearest_atoms_from_the_guest_by_charge_Å": {"+2, not settled": [["N", -0.92, -1.41, 1.24], ["N", -0.1, 1.89, 0.98], ["N", 1.48, -0.49, -1.73], ["C", 1.55, 0.72, -1.93], ["C", 1.16, 0.75, 2.54], ["N", 0.7, 1.91, 2.15], ["Si", -2.01, -2.35, 0.37], ["N", 1.6, 1.92, -2.06], ["N", 1.57, -0.29, 2.9], ["N", -0.59, -3.05, 1.18], ["N", 2.08, -2.34, 1.15], ["N", 0.71, -3.09, -1.27], ["Si", 1.92, -2.12, -2.05], ["Si", 0.95, -3.4, 0.39], ["N", -2.06, -2.64, -1.29], ["Si", -0.61, 3.56, 0.44]], "+1": [["N", 0.21, 1.71, -0.98], ["N", 0.76, -1.7, -0.96], ["N", -2.12, -0.73, 1.03], ["C", -2.6, 0.39, 1.12], ["Si", -0.52, -2.58, -1.6], ["C", 2.87, 0.41, 1.15], ["N", 2.67, 1.6, 1.13], ["Si", -2.07, -2.44, 0.89], ["N", -0.6, -2.86, 1.68], ["N", 3.06, -0.78, 1.23], ["C", 0.09, 0.38, 3.52], ["N", -1.99, -2.83, -0.8], ["N", 0.82, -3.38, -0.72], ["N", -3.0, 1.52, 1.24], ["N", 0.04, -0.83, 3.51], ["Si", 0.64, 3.32, -1.51]], "0, not settled": [["N", 0.69, 1.38, 1.19], ["N", 1.31, -1.48, 0.43], ["N", -1.31, -1.16, -1.54], ["C", -1.78, -0.04, -1.75], ["Si", 0.47, -3.0, 0.46], ["N", -2.2, 1.07, -1.86], ["Si", 1.43, 2.77, 0.52], ["N", 0.24, -3.38, -1.21], ["N", -1.07, -3.23, 1.22], ["C", -1.83, -0.06, 3.12], ["N", 1.62, 3.07, -1.19], ["Si", -1.23, -2.86, -1.95], ["N", -1.63, -1.25, 3.14], ["N", -2.05, 1.12, 3.17], ["N", -1.1, 3.62, -1.19], ["C", 3.66, -0.07, -1.72]], "-1": [["N", -0.91, -1.6, -0.36], ["N", 0.65, 1.74, 0.47], ["Si", 0.12, 3.12, -0.36], ["C", 2.15, -0.07, 2.42], ["C", 2.14, -0.1, -2.66], ["N", 2.0, 1.12, 2.59], ["N", 2.06, 1.1, -2.59], ["N", 2.31, -1.27, 2.3], ["Si", -1.29, -3.22, -0.51], ["Si", 1.44, 2.66, 1.78], ["N", 2.23, -1.3, -2.67], ["N", 0.09, 3.08, -2.09], ["N", -1.39, 3.69, 0.29], ["C", -3.37, -0.26, 2.14], ["N", 0.01, -4.04, 0.28], ["N", -3.24, -1.45, 2.1]], "-2": [["N", 1.03, 1.69, 0.01], ["N", -1.12, -1.66, -0.11], ["Si", -0.65, -3.03, -0.94], ["C", -2.64, 0.0, 1.89], ["Si", 0.86, 3.08, -0.97], ["N", -2.5, -1.18, 2.06], ["C", 3.0, 0.1, 1.72], ["Si", -1.91, -2.66, 1.18], ["N", -2.79, 1.21, 1.78], ["N", 2.93, 1.3, 1.78], ["N", 3.11, -1.1, 1.75], ["Si", 2.23, 2.79, 1.22], ["N", 0.84, -3.71, -0.29], ["C", 0.15, 0.06, 3.89], ["N", -0.51, -3.21, 2.15], ["N", -0.52, 3.87, -0.29]], "-3": [["N", -1.22, -1.67, -0.09], ["N", 1.22, 1.67, -0.09], ["Si", 0.78, 3.03, -0.95], ["Si", -0.78, -3.04, -0.95], ["C", -2.78, -0.02, 1.89], ["C", 2.79, 0.03, 1.9], ["Si", -2.04, -2.66, 1.17], ["Si", 2.04, 2.66, 1.17], ["N", 2.61, 1.2, 2.09], ["N", -2.63, -1.2, 2.08], ["N", -2.97, 1.17, 1.79], ["N", 3.0, -1.16, 1.79], ["N", 0.69, -3.76, -0.29], ["N", -0.69, 3.76, -0.29], ["C", 0.0, 0.0, 3.9], ["N", -0.66, -3.26, 2.15]]}}}, "notes": {"on all the methods": ["Charges from +3 to −3 were calculated, in a supercell of 84 atoms whose images lie 10.9 Å apart. There, at one mean-value k-point, away from Γ, VASP relaxed 136 defect structures with PBEsol, and then, with r²SCAN, the best at each charge that the defect held. A relaxation stops, often at its first step in the second functional, once it is predicted to gain under 4 meV more in the first or 8 meV in the second (16 after its first step), and that gain is counted. One that runs out of steps may have up to 50 meV left. The size correction (after Kumagai and Oba) uses a static permittivity of 5.0 to 8.9 by axis. Of the structures in PBEsol, 84 began from random distortions, at charges of +3, +2, +1, 0, −1, −2 and −3, and 19 of these came to no usable end. Where PBEsol left other forms near the best there, the lowest few were relaxed in r²SCAN too. Last, nine in PBEsol began from the best structure of a nearby charge. That stage, with its finds carried to nearby charges, lowered the first supercell's own state by 0.14 eV at 0, 0.10 eV at −1 and 1.93 eV at −3. Since the first supercell's size can decide between close structures, two more of them, at a charge of +1, were relaxed in r²SCAN in a larger one too. No clearly lower state came of that.", "Only the nearest neighbours are listed, so longer bonds may be left out.", "Every value leaves out spin–orbit coupling, which in r²SCAN hardly changes the host's gap.", "The host was relaxed with its symmetry kept. On a coarser k-mesh that both codes took, VASP's gap with the supercell's PAW files differs from our DFT code's in HSE06 by +0.001 eV (+0.0%), and in DD-RSH-CAM by +0.026 eV (+0.4%).", "DD-RSH-CAM's share of exact exchange comes from the electronic permittivity in r²SCAN, and wasn't made self-consistent. Fitted to the screening in the random-phase approximation on r²SCAN's bands, its inverse range is 1.31 Å⁻¹.", "The search can still miss a lower structure. In 91 settled defects of a random sample, twelve further random starting structures at each charge that they held lowered the least energy at some Fermi level by over 0.1 eV in 11, in r²SCAN's first supercell. The median of those falls was 0.4 eV (17% of the gap), and the largest 1.9 eV. Counting unstable charges too, 27 of 424 states fell by over 0.1 eV. This record's values include no such further random structures.", "At a charge of 0 and −1, the stage with random starts replaced the search's earlier state, for a gain of under 0.5 eV. That earlier state didn't go on to any larger supercell or hybrid, where it could be the lower. ", "To scale any error here, 0.1 eV is 1.7% of this crystal's gap in HSE06. The tests and other runs of ours that the methods' notes cite mostly used earlier builds of the programs."], "on r²SCAN": ["Aligned by the mean electrostatic potential, HSE06's valence-band top lies 0.61 eV below r²SCAN's, and its conduction-band bottom 0.23 eV above r²SCAN's, whose gap is 4.94 eV with the supercell's settings. Unless it is said below, a deep level stays put while those edges move, so its depth changes by that edge's shift.", "With r²SCAN, VASP also relaxed the states that are stable or nearly so in a larger supercell, of 168 atoms whose images lie 13.9 Å apart, and corrected them likewise. That changed their energies by +0.04 eV at +3, −0.05 eV at +2, 0.00 eV at +1, −0.01 eV at 0, 0.00 eV at −1, +0.11 eV at −2 with the hole trapped and +0.21 eV at −3. The results include those changes, while the structures and the relaxation that follows a capture are the first cell's. Any other charge takes the change of the nearest one that was repeated without a trapped carrier. Counting from the valence-band top, the first cell alone gave (+2/+1) at 0.46 eV; (+1/0) at 1.25 eV; (0/−1) at 2.13 eV; (−1/−2) unsettled at 2.68 eV; (−2/−3) at 3.84 eV. Not all of that is settled. A still larger cell might move (−2/−3) and the formation energy by up to as much again, either way.", "The level (−1/−2) isn't settled, since if the localised hole comes out too deep, it comes out too near the valence band. The crossing (−1/−3) doesn't depend on that, and lies 3.37 eV above the valence-band top. At the level (−2/−3) the hole is localised on a single N (one with 1 Ag and 2 Si neighbours). Its energy is taken from the orbital that it empties, in the distorted cell with that orbital filled, since r²SCAN would spread it out, and moves with the valence-band top from r²SCAN to HSE06.", "At a charge of −3, it has 2 N at 2.07 Å, where C had 2 N at 1.20 Å, and lies 0.8 Å off the site, and 2 N atoms have moved 1.3 Å away from the defect's site. At a charge of −1, with two unpaired electrons and 50% of the atoms' spin on one N, it has 2 N at 1.88 to 1.92 Å, where C had 2 N at 1.20 Å, and lies 0.7 Å off the site, and one N atom has moved 1.5 Å away from the defect's site. At a charge of 0, with one unpaired electron and 72% of the atoms' spin on two N, it has 3 N at 1.95 to 2.33 Å, where C had 2 N at 1.20 Å, and lies 1.2 Å off the site. At a charge of +1, with two unpaired electrons and 72% of the atoms' spin on one N, it has 2 N at 1.98 to 2.10 Å, where C had 2 N at 1.20 Å, and lies 1.3 Å off the site, and one N atom has moved 1.2 Å away from the defect's site, and two N have formed a bond of 1.70 Å. At a charge of +2, with one unpaired electron and 56% of the atoms' spin on one N, it has 3 N at 2.09 to 2.33 Å, where C had 2 N at 1.20 Å, and lies 1.6 Å off the site, and 3 N atoms have moved 1.1 to 1.2 Å off their sites, and two N have formed a bond of 1.41 Å. At a charge of −2 the defect has the localised hole. 58% of its orbital is on one N, with 23% on one Ag nearby. The N's 2 bonds to Si, of 1.67 to 1.80 Å, lengthen by between 0.03 and 0.23 Å, and its bond to Ag, of 2.07 Å, shortens by 0.09 Å. The N moves 0.29 Å relative to those neighbours.", "By these energies the crystal can't form from N₂ at 1000 K and 1 bar (−1.03 eV for N), so, of the growths that its competing phases allow, the one that needs the least of that gas is taken, whether or not it is the best. These energies put the crystal 82 meV per atom above its competing phases of other formulas, so it is taken as level with them, which narrows the chemical potentials' range or fixes them.", "At a charge of 0 the defect can capture an electron from the conduction-band bottom, which frees 3.64 eV. The atoms then rearrange, by 15.9 amu^½ Å in mass-weighted distance, and give 1.45 eV to phonons, so the emission peaks at 2.19 eV. Of that relaxation, 0.34 eV is the correction for the cell's size, mostly for the ions' polarisation beyond it. The motion and its forces are only those within the cell. An atom moves by 1.5 Å or more, even to the nearest copy of the final structure. Any error in HSE06's gap passes into these energies. So this capture's relaxation probably includes a step from one well to another, which one pair of parabolas doesn't describe, and no phonon energy, Huang–Rhys factor, barrier or width is given. This isn't the light of a transition within Ag's own d or f shells, which wasn't calculated. The electron is taken from its band's edge, though by this method it first traps itself in this crystal, by 1.38 eV, which would lower the zero-phonon line by as much. In our tests of an earlier version of this method in GaN, emission peaks were 0.15 to 0.9 eV too low, or 4 to 26% of its gap.", "Where Ag has a partly filled d or f shell, its levels are less sure, since r²SCAN misplaces such a shell. The spin isn't settled, since in the first supercell, with three unpaired electrons the charge of 0 lies only about 0.06 eV higher than with one.", "At a charge of +2 the last hole lies on the host, is repelled by the defect, and is bound by less than the valence-band top moves from r²SCAN to HSE06, so that charge isn't counted. By this method a hole also traps itself in the perfect crystal, by 0.30 eV, so no more than the rest of its depth binds it to the defect. Whether a charge more positive than +1 is stable isn't known, since that turns on an energy that this method can't give.", "These numbers aren't settled, and are only for information. With the Fermi level at the valence-band top, the formation energy came out at 5.46 eV at a charge of +3 and 5.33 eV at +2. Counted from the valence-band top, the runs put the level (+2/+1) at 0.52 eV and the level (−1/−2) at 2.79 eV.", "With the Fermi level less than 0.45 eV below the conduction-band bottom its energy is below zero, so it would form until it had pushed the Fermi level back. No growth is in equilibrium with so unstable a crystal. ", "The supercell's shape and volume were held, and the strain around this Ag reaches its images, so the formation energies may be too high or too low.", "The size correction reaches 1.7 eV in the first supercell, so the energy at a charge of −3 is less sure. HSE06 often makes so wide a gap too narrow, by a few tenths of an eV or, in the widest, by over 2 eV, so levels may lie further from one edge or both than is given, and one just inside the true gap may be missed. The edges' error also passes into the formation energies of charged states, and of those with a shallow or localised carrier.", "The chemical potentials rest on energies at 0 K in r²SCAN, by our DFT code, of the elements, the host and any competing phases, each relaxed within its symmetry and searched for lower magnetic states in small cells. Those phases were picked from lists of known and predicted crystals by earlier calculations and learned potentials' estimates, so one may have been missed. Unmeasured cells that seem to be only the host with a little of the guest weren't counted."], "on HSE06": ["Our DFT code then relaxed the perfect cell and 13 of the defect's structures in HSE06, on the same lattice. The perfect cell's atoms moved by up to 0.01 Å, which gained 0.07 eV, and the defect's structures were given the same moves beforehand. The valence-band top and the gap of 5.78 eV are HSE06's by our DFT code for the crystal's own cell, whose atoms were relaxed likewise, but on a k-mesh and with its symmetry kept. That widened the gap by 0.01 eV.", "A charge of +2 isn't counted, since in r²SCAN the last carrier at +2 lies on the host, and is repelled by the defect.", "At each structure's end our DFT code searched for a lower electronic state, with the net spin free. The atoms were held in that search, so it can miss a state that is lower only once they have moved. For the states that count it found none more than 0.03 eV lower.", "At a charge of +1 the defect was also relaxed from the structure and spin that it first had in DD-RSH-CAM, which gave no clearly lower state that it holds tightly. At a charge of 0 the defect was also relaxed from the structure and spin that it first had in DD-RSH-CAM, which gave no clearly lower state that it holds tightly. At a charge of −1 the defect was also relaxed from the structure and spin that it first had in DD-RSH-CAM, which gave no clearly lower state that it holds tightly. At a charge of +1 the defect was also relaxed from this hybrid's state at a charge of 0, with a further hole put on another N nearby, which gave no clearly lower state with that hole trapped.", "With r²SCAN, VASP also relaxed the states that are stable or nearly so in a larger supercell, of 168 atoms whose images lie 13.9 Å apart, and corrected them likewise. That changed their energies by +0.04 eV at +3, −0.05 eV at +2, 0.00 eV at +1, −0.01 eV at 0, 0.00 eV at −1, +0.11 eV at −2 and +0.21 eV at −3. HSE06 wasn't run in that cell, and its energies at those charges are given the same changes. A still larger cell might move a level by up to as much again, either way. Any other charge takes the change of the nearest one that was repeated without a trapped carrier. Where its own hole is spread and not trapped, that state takes the change of the one without it.", "As the Fermi level rises through the gap, the defect's charge seems to go from +2 to +1, then 0, then −1, then −2, then −3. (+2/+1) isn't settled, and came out 0.79 eV above the valence-band top and 4.99 eV below the conduction-band bottom. (+1/0) lies 1.44 eV above the valence-band top and 4.34 eV below the conduction-band bottom. (0/−1) lies 2.09 eV above the valence-band top and 3.70 eV below the conduction-band bottom. (−1/−2) lies 2.80 eV above the valence-band top and 2.98 eV below the conduction-band bottom. (−2/−3) lies 3.53 eV above the valence-band top and 2.25 eV below the conduction-band bottom.", "Counting from the valence-band top, the study from r²SCAN's energies, in HSE06's gap of 5.77 eV on r²SCAN's structure, has (+2/+1) at 0.52 eV; (+1/0) at 1.24 eV; (0/−1) at 2.13 eV; (−1/−2) unsettled at 2.79 eV; (−2/−3) at 3.95 eV. That study's energy at a charge of −2 isn't plain r²SCAN's, whose self-interaction tends to spread a carrier. The trapped hole's energy is taken from its orbital, as calculated in the same structure without that carrier. Not all of that study's levels are settled.", "At a charge of −3, it has 2 N at 2.05 Å, where C had 2 N at 1.20 Å, and lies 0.8 Å off the site, and 2 N atoms have moved 1.3 Å away from the defect's site. At a charge of −2, with one unpaired electron and 68% of the atoms' spin on one N, it has 2 N at 2.00 Å, where C had 2 N at 1.20 Å, and lies 0.8 Å off the site, and 2 N atoms have moved 1.1 to 1.4 Å away from the defect's site. At a charge of −1, with two unpaired electrons and 66% of the atoms' spin on two N, it has 2 N at 1.87 to 1.91 Å, where C had 2 N at 1.20 Å, and lies 0.7 Å off the site, and one N atom has moved 1.5 Å away from the defect's site. At a charge of 0, with one unpaired electron and 72% of the atoms' spin on two N, it has 3 N at 1.99 to 2.32 Å, where C had 2 N at 1.20 Å, and lies 1.2 Å off the site. At a charge of +1, with two unpaired electrons and 75% of the atoms' spin on one N, it has 2 N at 2.03 to 2.13 Å, where C had 2 N at 1.20 Å, and lies 1.4 Å off the site, and one N atom has moved 1.3 Å away from the defect's site, and two N have formed a bond of 1.63 Å.", "The defect's own relaxation in HSE06 gained 0.08 eV at +3, 0.11 eV at +2, 0.08 eV at +1, 0.05 eV at 0, 0.03 eV at −1, 0.23 eV at −2 and 0.04 eV at −3. With self-interaction taken out, the study in r²SCAN traps a hole 3.95 eV from the valence-band top, at a charge of −2. Methods can differ by half an eV or more on such a carrier, even on one structure.", "At a charge of −1 the defect can capture an electron from the conduction-band bottom, which frees 2.98 eV. The atoms then move, by 9.3 amu^½ Å in mass-weighted distance, and give 1.07 eV to phonons, so the emission peaks at 1.91 eV. Of that relaxation, 0.44 eV is the correction for the cell's size, mostly for the ions' polarisation beyond it. The motion and its forces are only those within the cell. Any error in HSE06's gap passes into these energies. So this capture's relaxation probably includes a step from one well to another, which one pair of parabolas doesn't describe, and no phonon energy, Huang–Rhys factor, barrier or width is given. This isn't the light of a transition within Ag's own d or f shells, which wasn't calculated. This hybrid's light, as it's calculated here, wasn't checked against measurement.", "Where Ag has a partly filled d or f shell, its levels are less sure, since its starting structures and spins come from semilocal functionals, and a hybrid too can misplace such a shell.", "HSE06 often makes so wide a gap too narrow, by a few tenths of an eV or, in the widest, by over 2 eV, so levels may lie further from one edge or both than is given, and one just inside the true gap may be missed.", "The search can miss holes that are trapped on separate anions, and the hybrid was given a further start for them only where its notes say so, on one choice of atoms. So a state with several holes may lie lower than any here, by some tenths of an eV or more, which would move or add levels on the valence band's side.", "A further hole began with its spin parallel to the others. "], "on DD-RSH-CAM": ["Our DFT code then relaxed the perfect cell and 13 of the defect's structures in DD-RSH-CAM, on the same lattice. The perfect cell's atoms moved by up to 0.05 Å, which gained 0.36 eV, and the defect's structures were given the same moves beforehand. The valence-band top and the gap of 7.46 eV are DD-RSH-CAM's by our DFT code for the crystal's own cell, whose atoms were relaxed likewise, but on a k-mesh and with its symmetry kept. That widened the gap by 0.04 eV. DD-RSH-CAM's share of exact exchange falls from 100% at short range to 30% at long range, which is the inverse of the crystal's electronic permittivity, and is half way between at 0.4 Å.", "A charge of +3 or +2 isn't counted, since in r²SCAN the last carrier at +2 lies on the host, and is repelled by the defect.", "At each structure's end our DFT code searched for a lower electronic state, with the net spin free. The atoms were held in that search, so it can miss a state that is lower only once they have moved. At a charge of 0 the state that counts is that search's, with three unpaired electrons, and lies 0.06 eV below the state with one unpaired electron from which the search began, which is part of its gain on relaxing.", "At a charge of +1 the defect was also relaxed from the structure and spin that it first had in HSE06, which gave no clearly lower state that it holds tightly. At a charge of 0 the defect was also relaxed from the structure and spin that it first had in HSE06, which gave no clearly lower state that it holds tightly. At a charge of −1 the defect was also relaxed from the structure and spin that it first had in HSE06, which gave no clearly lower state that it holds tightly. At a charge of +1 the defect was also relaxed from this hybrid's state at a charge of 0, with a further hole put on another N nearby, which gave no clearly lower state with that hole trapped.", "With r²SCAN, VASP also relaxed the states that are stable or nearly so in a larger supercell, of 168 atoms whose images lie 13.9 Å apart, and corrected them likewise. That changed their energies by +0.04 eV at +3, −0.05 eV at +2, 0.00 eV at +1, −0.01 eV at 0, 0.00 eV at −1, +0.11 eV at −2 and +0.21 eV at −3. DD-RSH-CAM wasn't run in that cell, and its energies at those charges are given the same changes. A still larger cell might move a level by up to as much again, either way. Any other charge takes the change of the nearest one that was repeated without a trapped carrier. Where its own hole is spread and not trapped, that state takes the change of the one without it.", "As the Fermi level rises through the gap, the defect's charge seems to go from +3 to +2, then +1, then 0, then −1, then −2, then −3. (+3/+2) isn't settled, and came out 0.75 eV above the valence-band top and 6.71 eV below the conduction-band bottom. (+2/+1) isn't settled, and came out 1.34 eV above the valence-band top and 6.12 eV below the conduction-band bottom. (+1/0) lies 2.60 eV above the valence-band top and 4.85 eV below the conduction-band bottom. (0/−1) lies 3.20 eV above the valence-band top and 4.26 eV below the conduction-band bottom. (−1/−2) lies 3.90 eV above the valence-band top and 3.56 eV below the conduction-band bottom. (−2/−3) lies 4.66 eV above the valence-band top and 2.80 eV below the conduction-band bottom.", "Counting from the valence-band top, the study from r²SCAN's energies, in HSE06's gap of 5.8 eV, has (+2/+1) at 0.52 eV; (+1/0) at 1.24 eV; (0/−1) at 2.13 eV; (−1/−2) unsettled at 2.79 eV; (−2/−3) at 3.95 eV. That puts (+2/+1) 5.26 eV, (+1/0) 4.53 eV, (0/−1) 3.64 eV and (−2/−3) 1.83 eV below HSE06's conduction-band bottom. That study's energy at a charge of −2 isn't plain r²SCAN's, whose self-interaction tends to spread a carrier. The trapped hole's energy is taken from its orbital, as calculated in the same structure without that carrier. Not all of that study's levels are settled.", "At a charge of −3, it has 2 N at 2.06 Å, where C had 2 N at 1.19 Å, and lies 0.8 Å off the site, and 2 N atoms have moved 1.3 Å away from the defect's site. At a charge of −2, with one unpaired electron and 76% of the atoms' spin on one N, it has 2 N at 2.02 Å, where C had 2 N at 1.19 Å, and lies 0.8 Å off the site, and 2 N atoms have moved 1.1 to 1.4 Å away from the defect's site. At a charge of −1, with two unpaired electrons and 72% of the atoms' spin on two N, it has 2 N at 1.93 to 1.96 Å, where C had 2 N at 1.19 Å, and lies 0.7 Å off the site, and one N atom has moved 1.4 Å away from the defect's site. At a charge of 0, with three unpaired electrons and 77% of the atoms' spin on two N, it has 3 N at 2.04 to 2.38 Å and 1 C at 2.46 Å, where C had 2 N at 1.19 Å, and lies 1.2 Å off the site. At a charge of +1, with two unpaired electrons and 84% of the atoms' spin on one N, it has 3 N at 2.18 to 2.62 Å, where C had 2 N at 1.19 Å, and lies 1.6 Å off the site, and one N atom has moved 1.4 Å away from the defect's site, and two N have formed a bond of 1.61 Å.", "The defect's own relaxation in DD-RSH-CAM gained 0.43 eV at +3, 0.41 eV at +2, 0.37 eV at +1, 0.34 eV at 0, 0.50 eV at −1, 0.29 eV at −2 and 0.29 eV at −3. With self-interaction taken out, the study in r²SCAN traps a hole 3.95 eV from the valence-band top, at a charge of −2. Methods can differ by half an eV or more on such a carrier, even on one structure.", "At a charge of −2 the defect can capture a hole from the valence-band top, which frees 3.90 eV. The atoms then move, by 7.3 amu^½ Å in mass-weighted distance, and give 0.99 eV to phonons, so the emission peaks at 2.91 eV. Of that relaxation, 0.17 eV is the correction for the cell's size, mostly for the ions' polarisation beyond it. The motion and its forces are only those within the cell. By the forces that set off that motion, the phonons' mean energy is 89 meV. That makes the band 0.70 eV wide at half its height in the cold, and 0.72 eV at 300 K. The two states' parabolas cross 2.1 eV up, which is the classical barrier to capture without light. Any error in DD-RSH-CAM's gap passes into these energies. Stiff modes rule the phonons' mean energy, and far softer ones the atoms' motion, so that Huang–Rhys factor can't be trusted. This isn't the light of a transition within Ag's own d or f shells, which wasn't calculated. This hybrid's light, as it's calculated here, wasn't checked against measurement.", "Where Ag has a partly filled d or f shell, its levels are less sure, since its starting structures and spins come from semilocal functionals, and a hybrid too can misplace such a shell.", "The search can miss holes that are trapped on separate anions, and the hybrid was given a further start for them only where its notes say so, on one choice of atoms. So a state with several holes may lie lower than any here, by some tenths of an eV or more, which would move or add levels on the valence band's side.", "No charge more positive than +3 was calculated, though it may reach one, so a level may be missing, and the formation energy too high.", "A further hole began with its spin parallel to the others. "]}, "run_times": ["HSE06 single point, with a search for lower states, in our DFT code, 2 runs (84 atoms): 262 to 943 s each on 8 vCPUs (AMD EPYC, Intel Xeon).", "HSE06 relaxation, with a search for lower states, in our DFT code, 15 runs (84 atoms): 236 to 3,000 s each on 8 vCPUs (AMD EPYC, Intel Xeon).", "HSE06 band edges of the host in our DFT code (14 atoms): 15 s on 16 vCPUs (AMD EPYC).", "HSE06 relaxation of the host's own cell in our DFT code (14 atoms): 46 s on 8 vCPUs (Intel Xeon).", "HSE06 band edges of the host in our DFT code (14 atoms): 40 s on 8 vCPUs (AMD EPYC).", "DD-RSH-CAM single point, with a search for lower states, in our DFT code, 2 runs (84 atoms): 283 to 459 s each on 8 vCPUs (AMD EPYC).", "DD-RSH-CAM relaxation, with a search for lower states, in our DFT code, 16 runs (84 atoms): 471 to 10,607 s each on 8 vCPUs (AMD EPYC, Intel Xeon).", "DD-RSH-CAM band edges of the host in our DFT code (14 atoms): 22 s on 16 vCPUs (AMD EPYC).", "DD-RSH-CAM relaxation of the host's own cell in our DFT code (14 atoms): 86 s on 8 vCPUs (AMD EPYC).", "DD-RSH-CAM band edges of the host in our DFT code (14 atoms): 120 s on 8 vCPUs (Intel Xeon).", "HSE06 single point of a reference in our DFT code, 2 runs (1 to 4 atoms): 20 to 26 s each on 8 vCPUs (AMD EPYC).", "r²SCAN single point, with a search for lower states, in our DFT code, 7 runs (84 atoms): 35 to 241 s each on 8 vCPUs (AMD EPYC, Intel Xeon).", "r²SCAN single point of a reference in our DFT code, 2 runs (1 to 4 atoms): 4 to 7 s each on 8 vCPUs (AMD EPYC)."]}